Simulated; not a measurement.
{"formula": "K3NpO2F5", "space_group": "I4_1/a", "property": "band gap", "method": {"name": "HSE06, without phonons or spin–orbit coupling", "program": "dft", "known_error": "We have no test on such magnets, and in our tests on four magnetic dioxides of actinides HSE06 missed the measured gap by 0.3 eV on average."}, "notes": ["Spin–orbit coupling, which is left out, splits a partly filled f shell, and may change this gap markedly.", "Coordinates of k are in the reciprocal axes of the conventional cell.", "The remaining notes are on the crystal's structure and ground state.", "A partly filled 5f shell has several states in r²SCAN, and a calculation can end in one that is up to 0.1 eV per atom above the lowest, with another gap and another ranking of the magnetic orders.", "The ground state's moments on neptunium are the spins alone, without the orbital moments that spin–orbit coupling brings. The real moments on neptunium, and their order, may be quite different, or they may vanish.", "r²SCAN puts the filled 5f levels of neptunium too high and the empty ones too low, so the real gap may be much wider than r²SCAN's, as it was by 1.5 to 2 eV in our tests of three dioxides.", "r²SCAN can choose the wrong magnetic order, or give one to a crystal that really has none."], "caution": "The crystal's structure or ground state is in some doubt; see the notes after the results.", "values": {"band_gap_eV": 3.99, "gap_type": "direct", "valence_top_at": "zone-boundary point k = (0, 0, 1)", "conduction_bottom_at": "zone-boundary point k = (0, 0, 1)", "least_direct_gap_eV": 3.99, "band_gap_with_spin_orbit_eV": null, "sizes_of_the_largest_moments_within_atomic_spheres_μB": {"Np": 0.81}}, "structure": {"origin_choice": 2, "cell": {"a": 9.099, "c": 18.008}, "sites": [["K", "4a", 0, 0.25, 0.125], ["K", "4b", 0, 0.25, 0.625], ["K", "16f", 0.207, 0.0141, 0.4853], ["Np", "8e", 0, 0.25, 0.3514], ["O", "16f", 0.0441, 0.4424, 0.8991], ["F", "8e", 0, 0.25, 0.4796], ["F", "16f", 0.0194, 0.3961, 0.2524], ["F", "16f", 0.0541, 0.4798, 0.3936]], "relaxed_in": "r²SCAN", "starting_structure": "a measured one from the Crystallography Open Database"}, "ground_state": {"method": "r²SCAN", "program": "dft", "energy_above_hull_meV_per_atom": 0, "band_gap_eV": 1.42, "band_gap_with_spin_orbit_eV": 1.06, "magnetic_order": "ferromagnetic", "kind_of_order_is_decided_in_this_method": false}, "notes_on_the_results": {"notes": ["Both edges belong to the majority spin.", "HSE06 with spin–orbit coupling isn't set up here for magnets. The change that the coupling makes in r²SCAN would leave a gap of 3.63 eV, but what it does to this partly filled shell there needn't hold in HSE06.", "The remaining notes are on the crystal's structure and ground state.", "The magnetic order is undecided, since the lowest states are too close to rank with confidence.", "The ground state's band edges weren't searched for again with spin–orbit coupling, so its gap with that may be too wide."]}, "run_times": {"this_property": ["HSE06 single point with band energies, 2 runs (44 atoms, 16 k-points, bands at 2 k-points, spin-polarised): 7.2 to 9.1 min each on 32 vCPUs (AMD EPYC).", "PBEsol+U single point, 2 runs (44 atoms, 9 k-points, spin-polarised): 37 to 57 s each on 4 vCPUs (AMD EPYC).", "PBEsol+U search for the lowest filling of the orbitals (44 atoms, 9 k-points, spin-polarised, light settings): 95 s on 16 vCPUs (AMD EPYC).", "Together these used 9.2 vCPU-hours."]}}